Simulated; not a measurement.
{"formula": "YZnPO", "space_group": "P4/nmm", "property": "spin–orbit splittings at the band edges", "method": {"name": "r²SCAN with spin–orbit coupling", "program": "dft", "known_error": "In our tests on 11 semiconductors with no atom heavier than tellurium, r²SCAN's split-off energies were typically 5% under the measured ones (in Carrier and Wei, arXiv:cond-mat/0403409), while its gaps are usually too narrow, and its spin splittings have had only one test against measurement (Sakano et al., arXiv:1205.3005)."}, "notes": ["The bands, and so the gap, were made self-consistent with spin–orbit coupling, with no atom moved.", "The crystal has an inversion, which with time reversal keeps every level twofold, so no band's spins are split.", "The remaining notes are on the crystal's structure and ground state.", "The gap in r²SCAN is typically 20 to 30% too narrow, by our tests."], "values": {"r²SCAN_gap_without_the_coupling_eV": 1.62, "r²SCAN_gap_with_the_coupling_eV": 1.6, "valence_top_at": "Γ", "conduction_bottom_at": "Γ", "valence_spin_splitting_meV": 0, "valence_spin_splitting_coefficient_α_eV_Å": 0, "conduction_spin_splitting_meV": 0, "conduction_spin_splitting_coefficient_α_eV_Å": 0}, "structure": {"origin_choice": 2, "cell": {"a": 3.882, "c": 8.668}, "sites": [["Y", "2c", 0.25, 0.25, 0.3727], ["Zn", "2a", 0.75, 0.25, 0], ["P", "2c", 0.25, 0.25, 0.8266], ["O", "2b", 0.75, 0.25, 0.5]], "relaxed_in": "r²SCAN", "starting_structure": "a calculated one from the Alexandria database"}, "ground_state": {"method": "r²SCAN", "program": "dft", "energy_above_hull_meV_per_atom": 37, "magnetic_order": "none"}, "notes_on_the_results": {"notes": ["Without the coupling, neither edge is a threefold level that lies clear of the other bands, so no split-off energy is given.", "The remaining notes are on the crystal's structure and ground state.", "The crystal lies 37 meV per atom above another structure of this formula, one from the Materials Project in space group R-3m."]}, "run_times": {"this_property": ["r²SCAN+SOC single point with band energies (8 atoms, 72 k-points, with a search for the band edges over many further k-points): 9 s on 16 vCPUs (AMD EPYC)."]}}